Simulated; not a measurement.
{"material": "amorphous Si₁O₀.₈N₀.₈ on Si", "family": "amorphous insulators on silicon, germanium and other cubic channels", "design": {"channel": "Si", "host": "Si", "guest": null, "share": 0.5, "nitrogen": 0.5}, "what": "one periodic stack of amorphous Si₁O₀.₈N₀.₈ and Si(001), with two interfaces", "formula": "N50O49Si142", "method": "A stack is periodic, with two abrupt interfaces on Si(001), and has no native oxide, interlayer, hydrogen or fixed charge. The insulator has just enough extra anions to take the electrons of the faces' cut bonds. The insulator was melted and quenched between the faces by the learned potential PET-MAD, with every mass set to 25 u, under restraints that keep the channel whole, its back bonds free of anions, the anions apart and the film unpolarised. Then r²SCAN relaxed it for up to about eight steps at one k-point, with the channel's inner planes held, and lined up the two sides by the potentials at their atoms. The insulator's edges are medians over 5 cells of the glass alone, which PET-MAD quenched and r²SCAN relaxed. They are from PBE0 with 1/ε∞ of exact exchange, in one snapshot of PET-MAD's zero-point and 300 K vibrations. The channel's edges are HSE06's at r²SCAN's lattice, with the valence edge raised as spin–orbit coupling raises r²SCAN's. The code is our DFT code, but for the channel's lattice and spin–orbit shift and the glass's ε∞, which are VASP's.", "check_against_measurements": {"summary": "This method failed its check, against internal photoemission from one group on 12 channels and photoemission from seven groups on silicon. Between channels, a change in the insulator's conduction edge over the channel's valence edge was 0.68 eV off (root mean square), where 0.5 was allowed and predicting no change gives 0.70. A change of insulator was 0.69 eV off for electrons, against 0.64, and 0.87 for holes, against 0.92. Without silica, both were about twice as far off as predicting no change. Against internal photoemission, the conduction edges of insulators other than silica lay 0.5 eV too low on silicon, on average, and 0.5 eV too high on germanium. Barriers for holes were 0.7 eV too high on average, and Al₂O₃'s and HfO₂'s on silicon 0.9 to 2.3 eV too high. Nine of the alloy channels weren't compared, SiGe among them. The channel's gap, which the barrier for electrons subtracts, is unchecked, as are the density, the permittivity and the bonds.", "properties": {}}, "caveats": ["The potential feels no long-range field, and it sets where the ions near the interface end up, and so the interface's dipole. Melting eight pairs again in r²SCAN moved their mean barriers by up to 0.7 eV, and the standard errors leave that out.", "A stack has a gap if r²SCAN gives it over 0.3 eV at its one k-point. The others are averaged in, and the mean is unsound if they are the majority.", "By our own rule, a cell is partly crystallised if its cations' strongest Bragg peak is over half a perfect crystal's. Glassy ones have 0.15 to 0.4 of it, and some lie between.", "The hybrid's gaps of these glasses can miss those of real films by about 2 eV either way. Silica's is 9.9 eV against a measured 8.9 (Afanas'ev and Stesmans, 2000)."], "against_photoemission": "This very pair wasn't compared. In the check's SiO₂ on Si, the insulator's conduction edge over the channel's valence edge is 0.11 eV below the median of 3 series of measurements (whose values span 0.2 eV), and the barrier for holes is 1.13 eV above the median of 5 series of measurements (whose values span 0.5 eV). Nitrogen moves the valence edge, and this design may miss by another amount.", "this_stack": {"electron_barrier_ev": null, "hole_barrier_ev": null, "r2scan_gap_at_one_k_point_ev": 0.011}, "mean_of_all_stacks": {"electron_barrier_ev": null, "hole_barrier_ev": null, "percent_with_a_gap": 20.0}, "partly_crystallised": false, "strongest_bragg_peak_of_the_cations": 0.207, "mean_atom_of_the_channel_faces": {"bonds_to_insulator_anions": 1.812, "bonds_to_insulator_cations": 0.188, "bonds_along_the_face": 0.125, "share_with_under_four_bonds": 0.0}, "largest_force_left_ev_angstrom": 0.118, "quench_ps": 13.8, "structure_from_learned_potential": {"lattice_angstrom": [[10.88, 0.0, 0.0], [0.0, 10.88, 0.0], [0.0, 0.0, 31.719]], "sites_fractional": [["Si", 0.0017, 0.0035, 0.4326], ["Si", 0.2765, 0.2749, 0.4233], ["Si", 0.9672, 0.4924, 0.4325], ["Si", 0.2653, 0.7659, 0.4288], ["Si", 0.4801, 0.9769, 0.4234], ["Si", 0.7766, 0.2713, 0.426], ["Si", 0.4708, 0.4978, 0.4346], ["Si", 0.7211, 0.7664, 0.4323], ["Si", 0.1194, 0.3861, 0.3885], ["Si", 0.3775, 0.1272, 0.3833], ["Si", 0.1295, 0.8842, 0.3876], ["Si", 0.373, 0.6275, 0.3855], ["Si", 0.622, 0.3854, 0.3914], ["Si", 0.8803, 0.125, 0.3851], ["Si", 0.625, 0.8817, 0.3806], ["Si", 0.8605, 0.6348, 0.39], ["Si", 0.0049, 0.2536, 0.3437], ["Si", 0.2512, 0.0021, 0.3421], ["Si", 0.9976, 0.7533, 0.3464], ["Si", 0.2476, 0.5018, 0.3434], ["Si", 0.5066, 0.2555, 0.3442], ["Si", 0.7539, 0.0054, 0.3415], ["Si", 0.4999, 0.7487, 0.342], ["Si", 0.7486, 0.5029, 0.3449], ["Si", 0.125, 0.125, 0.3001], ["Si", 0.375, 0.375, 0.3001], ["Si", 0.125, 0.625, 0.3001], ["Si", 0.375, 0.875, 0.3001], ["Si", 0.625, 0.125, 0.3001], ["Si", 0.875, 0.375, 0.3001], ["Si", 0.625, 0.625, 0.3001], ["Si", 0.875, 0.875, 0.3001], ["Si", 0.0, 0.0, 0.2572], ["Si", 0.25, 0.25, 0.2572], ["Si", 0.0, 0.5, 0.2572], ["Si", 0.25, 0.75, 0.2572], ["Si", 0.5, 0.0, 0.2572], ["Si", 0.75, 0.25, 0.2572], ["Si", 0.5, 0.5, 0.2572], ["Si", 0.75, 0.75, 0.2572], ["Si", 0.125, 0.375, 0.2144], ["Si", 0.375, 0.125, 0.2144], ["Si", 0.125, 0.875, 0.2144], ["Si", 0.375, 0.625, 0.2144], ["Si", 0.625, 0.375, 0.2144], ["Si", 0.875, 0.125, 0.2144], ["Si", 0.625, 0.875, 0.2144], ["Si", 0.875, 0.625, 0.2144], ["Si", 0.0, 0.25, 0.1715], ["Si", 0.25, 0.0, 0.1715], ["Si", 0.0, 0.75, 0.1715], ["Si", 0.25, 0.5, 0.1715], ["Si", 0.5, 0.25, 0.1715], ["Si", 0.75, 0.0, 0.1715], ["Si", 0.5, 0.75, 0.1715], ["Si", 0.75, 0.5, 0.1715], ["Si", 0.125, 0.125, 0.1286], ["Si", 0.375, 0.375, 0.1286], ["Si", 0.125, 0.625, 0.1286], ["Si", 0.375, 0.875, 0.1286], ["Si", 0.625, 0.125, 0.1286], ["Si", 0.875, 0.375, 0.1286], ["Si", 0.625, 0.625, 0.1286], ["Si", 0.875, 0.875, 0.1286], ["Si", 0.0065, 0.9976, 0.087], ["Si", 0.2496, 0.253, 0.0879], ["Si", 0.0025, 0.5001, 0.0839], ["Si", 0.2598, 0.7415, 0.0846], ["Si", 0.5122, 0.9906, 0.0836], ["Si", 0.7529, 0.2463, 0.0857], ["Si", 0.496, 0.5011, 0.0876], ["Si", 0.753, 0.7491, 0.0845], ["Si", 0.132, 0.3753, 0.0417], ["Si", 0.3875, 0.1338, 0.0498], ["Si", 0.1436, 0.8793, 0.0458], ["Si", 0.3789, 0.6126, 0.038], ["Si", 0.6271, 0.381, 0.0478], ["Si", 0.8852, 0.1237, 0.044], ["Si", 0.6401, 0.8662, 0.0346], ["Si", 0.8823, 0.6292, 0.0405], ["Si", 0.0265, 0.231, 0.0005], ["Si", 0.2464, 0.0376, 0.0077], ["Si", 0.0083, 0.7739, 0.0033], ["Si", 0.2738, 0.4594, 0.9929], ["Si", 0.4895, 0.2727, 0.0053], ["Si", 0.8097, 0.9736, 0.9981], ["Si", 0.5518, 0.6849, 0.0002], ["Si", 0.7126, 0.535, 0.0068], ["N", 0.4546, 0.5634, 0.5705], ["Si", 0.6613, 0.5076, 0.755], ["Si", 0.8464, 0.8107, 0.6929], ["N", 0.3102, 0.5507, 0.8147], ["Si", 0.6375, 0.6643, 0.8376], ["N", 0.8117, 0.5537, 0.7638], ["N", 0.3131, 0.4679, 0.733], ["Si", 0.4077, 0.0357, 0.9229], ["N", 0.2409, 0.4678, 0.515], ["Si", 0.2864, 0.3212, 0.7192], ["N", 0.6928, 0.5961, 0.8844], ["Si", 0.6396, 0.1067, 0.9378], ["O", 0.5852, 0.0992, 0.7428], ["Si", 0.0892, 0.595, 0.9305], ["Si", 0.3991, 0.1333, 0.8393], ["Si", 0.1922, 0.1659, 0.596], ["Si", 0.5398, 0.2671, 0.5618], ["N", 0.2469, 0.2195, 0.4714], ["N", 0.9668, 0.6996, 0.6966], ["Si", 0.1423, 0.5885, 0.5044], ["O", 0.9112, 0.5361, 0.8519], ["O", 0.1674, 0.8341, 0.6423], ["Si", 0.9577, 0.5461, 0.6796], ["N", 0.4115, 0.1805, 0.8942], ["N", 0.3374, 0.9084, 0.6983], ["Si", 0.0722, 0.7441, 0.7355], ["Si", 0.5715, 0.0803, 0.7941], ["N", 0.0706, 0.3456, 0.8647], ["O", 0.0704, 0.2452, 0.6101], ["Si", 0.1333, 0.7671, 0.8528], ["O", 0.3962, 0.4338, 0.6419], ["Si", 0.516, 0.237, 0.7436], ["O", 0.1116, 0.0476, 0.6722], ["O", 0.4316, 0.8001, 0.5113], ["O", 0.675, 0.14, 0.8901], ["N", 0.0211, 0.0944, 0.4791], ["Si", 0.04, 0.3351, 0.6781], ["Si", 0.9259, 0.2052, 0.5956], ["N", 0.4139, 0.3308, 0.5368], ["N", 0.3363, 0.9392, 0.8903], ["Si", 0.975, 0.2632, 0.8296], ["O", 0.8744, 0.7526, 0.5199], ["Si", 0.8057, 0.3731, 0.5618], ["O", 0.5273, 0.6496, 0.9491], ["N", 0.428, 0.2621, 0.6999], ["Si", 0.9917, 0.8323, 0.9277], ["Si", 0.8286, 0.7077, 0.7736], ["O", 0.1297, 0.1239, 0.9964], ["Si", 0.6975, 0.6099, 0.6653], ["O", 0.1093, 0.8847, 0.7272], ["Si", 0.8703, 0.8246, 0.8489], ["Si", 0.925, 0.6121, 0.5273], ["O", 0.7755, 0.8017, 0.7387], ["O", 0.9945, 0.2713, 0.9515], ["O", 0.0643, 0.6254, 0.5476], ["O", 0.535, 0.2573, 0.6136], ["O", 0.3745, 0.8735, 0.4349], ["N", 0.9819, 0.7384, 0.7804], ["N", 0.6453, 0.3409, 0.7529], ["Si", 0.7465, 0.2663, 0.7831], ["O", 0.7627, 0.0633, 0.9604], ["N", 0.6128, 0.5771, 0.6225], ["O", 0.6463, 0.3893, 0.5575], ["Si", 0.4027, 0.8621, 0.8466], ["N", 0.7206, 0.1347, 0.8093], ["N", 0.4702, 0.5481, 0.4864], ["O", 0.6345, 0.6767, 0.5344], ["N", 0.0912, 0.8882, 0.8883], ["Si", 0.9625, 0.0657, 0.6623], ["Si", 0.6019, 0.5401, 0.9233], ["N", 0.3952, 0.661, 0.6662], ["Si", 0.1915, 0.0085, 0.8793], ["O", 0.8242, 0.9626, 0.8588], ["N", 0.884, 0.7576, 0.8976], ["O", 0.9531, 0.2108, 0.6832], ["Si", 0.1883, 0.9247, 0.6853], ["O", 0.9461, 0.8764, 0.4525], ["Si", 0.4578, 0.3031, 0.9271], ["N", 0.219, 0.7176, 0.4794], ["O", 0.0375, 0.4614, 0.6464], ["O", 0.3101, 0.2128, 0.6218], ["N", 0.8145, 0.527, 0.5522], ["O", 0.7031, 0.4869, 0.9573], ["O", 0.5451, 0.9905, 0.9357], ["Si", 0.1778, 0.1552, 0.7926], ["N", 0.2405, 0.2426, 0.7606], ["O", 0.739, 0.7549, 0.6624], ["O", 0.8721, 0.377, 0.4416], ["N", 0.7615, 0.749, 0.8205], ["N", 0.9087, 0.0657, 0.6132], ["N", 0.7918, 0.999, 0.5064], ["N", 0.984, 0.4338, 0.7176], ["Si", 0.8336, 0.857, 0.4866], ["N", 0.1263, 0.6206, 0.8777], ["N", 0.003, 0.5526, 0.4802], ["N", 0.8782, 0.3332, 0.7946], ["O", 0.3232, 0.0291, 0.9643], ["Si", 0.3919, 0.8208, 0.6601], ["N", 0.0741, 0.4886, 0.7947], ["O", 0.8903, 0.9507, 0.6869], ["O", 0.1881, 0.5045, 0.953], ["O", 0.1842, 0.305, 0.683], ["Si", 0.2827, 0.8298, 0.5127], ["N", 0.1939, 0.6521, 0.7376], ["Si", 0.06, 0.4998, 0.8483], ["O", 0.3794, 0.3793, 0.4343], ["O", 0.2397, 0.9712, 0.4987], ["N", 0.5865, 0.5626, 0.7988], ["Si", 0.8525, 0.6018, 0.8934], ["O", 0.4301, 0.682, 0.7518], ["N", 0.9263, 0.8887, 0.9748], ["Si", 0.3387, 0.6198, 0.7163], ["Si", 0.6343, 0.5605, 0.5684], ["Si", 0.4204, 0.2865, 0.6448], ["Si", 0.6524, 0.0781, 0.4997], ["O", 0.6247, 0.5636, 0.7087], ["Si", 0.251, 0.8828, 0.6017], ["Si", 0.436, 0.6255, 0.8005], ["O", 0.82, 0.5311, 0.6621], ["Si", 0.8821, 0.1337, 0.5031], ["Si", 0.9396, 0.4591, 0.7667], ["N", 0.5936, 0.1453, 0.5392], ["N", 0.8877, 0.2428, 0.5414], ["Si", 0.7852, 0.1036, 0.8587], ["O", 0.5119, 0.4289, 0.906], ["O", 0.1303, 0.1226, 0.9063], ["N", 0.0803, 0.7296, 0.957], ["O", 0.5629, 0.0235, 0.4634], ["N", 0.492, 0.7335, 0.8399], ["O", 0.8393, 0.3255, 0.6089], ["O", 0.7579, 0.1935, 0.4719], ["Si", 0.2175, 0.5298, 0.7736], ["O", 0.5924, 0.7117, 0.4526], ["N", 0.1887, 0.1969, 0.5433], ["O", 0.1955, 0.019, 0.5929], ["O", 0.224, 0.807, 0.5581], ["Si", 0.4533, 0.5635, 0.6254], ["N", 0.4023, 0.8678, 0.6112], ["N", 0.9064, 0.192, 0.8713], ["N", 0.4842, 0.9926, 0.8279], ["N", 0.378, 0.3516, 0.9738], ["Si", 0.5283, 0.691, 0.4989], ["Si", 0.2691, 0.3068, 0.5169], ["Si", 0.029, 0.2344, 0.9034], ["N", 0.4723, 0.2081, 0.7984], ["Si", 0.395, 0.4862, 0.5297], ["O", 0.033, 0.1523, 0.8009], ["O", 0.2623, 0.8121, 0.8304], ["N", 0.0074, 0.7972, 0.8203], ["Si", 0.1716, 0.1063, 0.4994], ["N", 0.245, 0.0877, 0.8337], ["N", 0.5626, 0.2261, 0.9595], ["O", 0.9443, 0.5404, 0.9304]]}, "structure_after_r2scan": {"lattice_angstrom": [[10.88, 0.0, 0.0], [0.0, 10.88, 0.0], [0.0, 0.0, 31.719]], "sites_fractional": [["Si", 0.9958, 0.9994, 0.433], ["Si", 0.2708, 0.2714, 0.4228], ["Si", 0.9617, 0.4875, 0.4319], ["Si", 0.2599, 0.7637, 0.4286], ["Si", 0.4742, 0.9736, 0.4234], ["Si", 0.771, 0.2674, 0.4256], ["Si", 0.4654, 0.4923, 0.4339], ["Si", 0.7141, 0.7641, 0.4322], ["Si", 0.1157, 0.3844, 0.388], ["Si", 0.3741, 0.1249, 0.383], ["Si", 0.1252, 0.8833, 0.3875], ["Si", 0.3698, 0.6256, 0.3857], ["Si", 0.6181, 0.3831, 0.391], ["Si", 0.876, 0.1213, 0.3852], ["Si", 0.6212, 0.8806, 0.3804], ["Si", 0.8555, 0.6327, 0.3903], ["Si", 0.0019, 0.2506, 0.3437], ["Si", 0.249, 0.9992, 0.3421], ["Si", 0.9946, 0.7512, 0.3465], ["Si", 0.246, 0.4996, 0.3433], ["Si", 0.504, 0.2531, 0.344], ["Si", 0.7513, 0.0029, 0.3412], ["Si", 0.4975, 0.7465, 0.3421], ["Si", 0.7465, 0.5007, 0.3448], ["Si", 0.125, 0.125, 0.3001], ["Si", 0.375, 0.375, 0.3001], ["Si", 0.125, 0.625, 0.3001], ["Si", 0.375, 0.875, 0.3001], ["Si", 0.625, 0.125, 0.3001], ["Si", 0.875, 0.375, 0.3001], ["Si", 0.625, 0.625, 0.3001], ["Si", 0.875, 0.875, 0.3001], ["Si", 0.0, 0.0, 0.2572], ["Si", 0.25, 0.25, 0.2572], ["Si", 0.0, 0.5, 0.2572], ["Si", 0.25, 0.75, 0.2572], ["Si", 0.5, 0.0, 0.2572], ["Si", 0.75, 0.25, 0.2572], ["Si", 0.5, 0.5, 0.2572], ["Si", 0.75, 0.75, 0.2572], ["Si", 0.125, 0.375, 0.2144], ["Si", 0.375, 0.125, 0.2144], ["Si", 0.125, 0.875, 0.2144], ["Si", 0.375, 0.625, 0.2144], ["Si", 0.625, 0.375, 0.2144], ["Si", 0.875, 0.125, 0.2144], ["Si", 0.625, 0.875, 0.2144], ["Si", 0.875, 0.625, 0.2144], ["Si", 0.0, 0.25, 0.1715], ["Si", 0.25, 0.0, 0.1715], ["Si", 0.0, 0.75, 0.1715], ["Si", 0.25, 0.5, 0.1715], ["Si", 0.5, 0.25, 0.1715], ["Si", 0.75, 0.0, 0.1715], ["Si", 0.5, 0.75, 0.1715], ["Si", 0.75, 0.5, 0.1715], ["Si", 0.125, 0.125, 0.1286], ["Si", 0.375, 0.375, 0.1286], ["Si", 0.125, 0.625, 0.1286], ["Si", 0.375, 0.875, 0.1286], ["Si", 0.625, 0.125, 0.1286], ["Si", 0.875, 0.375, 0.1286], ["Si", 0.625, 0.625, 0.1286], ["Si", 0.875, 0.875, 0.1286], ["Si", 0.0055, 0.9984, 0.0868], ["Si", 0.2494, 0.2523, 0.0878], ["Si", 0.0022, 0.4996, 0.084], ["Si", 0.2585, 0.7419, 0.0846], ["Si", 0.5115, 0.9904, 0.0836], ["Si", 0.7523, 0.2457, 0.0857], ["Si", 0.4955, 0.5004, 0.0872], ["Si", 0.7525, 0.7487, 0.0844], ["Si", 0.1285, 0.3725, 0.0416], ["Si", 0.3849, 0.131, 0.0494], ["Si", 0.1399, 0.8772, 0.0454], ["Si", 0.3743, 0.6111, 0.0377], ["Si", 0.6248, 0.3774, 0.0473], ["Si", 0.8809, 0.1214, 0.0433], ["Si", 0.6365, 0.864, 0.0342], ["Si", 0.8795, 0.6265, 0.0403], ["Si", 0.0228, 0.2277, 0.0003], ["Si", 0.2413, 0.0358, 0.0078], ["Si", 0.0036, 0.7719, 0.003], ["Si", 0.2683, 0.4575, 0.9928], ["Si", 0.4851, 0.2704, 0.0051], ["Si", 0.8034, 0.9722, 0.9974], ["Si", 0.5476, 0.6825, 0.0006], ["Si", 0.7087, 0.5334, 0.007], ["N", 0.4474, 0.5589, 0.5697], ["Si", 0.6527, 0.5039, 0.7543], ["Si", 0.8357, 0.8093, 0.6925], ["N", 0.3029, 0.5473, 0.8129], ["Si", 0.6289, 0.6609, 0.8372], ["N", 0.8028, 0.5514, 0.7632], ["N", 0.3031, 0.4635, 0.7323], ["Si", 0.3996, 0.032, 0.9227], ["N", 0.2352, 0.4629, 0.5133], ["Si", 0.2757, 0.3153, 0.719], ["N", 0.6846, 0.5932, 0.884], ["Si", 0.6319, 0.1023, 0.9372], ["O", 0.5764, 0.096, 0.7427], ["Si", 0.0836, 0.5924, 0.9302], ["Si", 0.3902, 0.1314, 0.8392], ["Si", 0.1825, 0.1641, 0.5954], ["Si", 0.5319, 0.2616, 0.5615], ["N", 0.2396, 0.2142, 0.4706], ["N", 0.9576, 0.6993, 0.6957], ["Si", 0.1355, 0.5835, 0.5037], ["O", 0.9026, 0.5326, 0.8517], ["O", 0.1581, 0.8317, 0.6425], ["Si", 0.9487, 0.545, 0.6791], ["N", 0.4025, 0.1773, 0.8944], ["N", 0.3309, 0.9136, 0.6951], ["Si", 0.0631, 0.7416, 0.7345], ["Si", 0.5637, 0.0775, 0.7942], ["N", 0.0616, 0.3424, 0.864], ["O", 0.0606, 0.2432, 0.6092], ["Si", 0.1252, 0.7644, 0.8521], ["O", 0.3888, 0.4299, 0.6418], ["Si", 0.5061, 0.2337, 0.7437], ["O", 0.1017, 0.0467, 0.6724], ["O", 0.4214, 0.7948, 0.5122], ["O", 0.6644, 0.1347, 0.889], ["N", 0.0137, 0.0923, 0.4787], ["Si", 0.0305, 0.3343, 0.6782], ["Si", 0.9167, 0.2031, 0.5949], ["N", 0.4069, 0.3259, 0.536], ["N", 0.3282, 0.9371, 0.8895], ["Si", 0.9649, 0.2599, 0.8294], ["O", 0.8688, 0.7474, 0.5194], ["Si", 0.7956, 0.3684, 0.5614], ["O", 0.5224, 0.6465, 0.9495], ["N", 0.4166, 0.2563, 0.6998], ["Si", 0.9847, 0.829, 0.9273], ["Si", 0.8182, 0.7055, 0.7732], ["O", 0.126, 0.1213, 0.9946], ["Si", 0.688, 0.6074, 0.6648], ["O", 0.1069, 0.8813, 0.7274], ["Si", 0.8617, 0.8213, 0.8487], ["Si", 0.9184, 0.6067, 0.5268], ["O", 0.7657, 0.8002, 0.7384], ["O", 0.9884, 0.2698, 0.9514], ["O", 0.0578, 0.6191, 0.5471], ["O", 0.5256, 0.2525, 0.6134], ["O", 0.3689, 0.871, 0.435], ["N", 0.9725, 0.738, 0.7795], ["N", 0.6364, 0.3383, 0.7523], ["Si", 0.7383, 0.2628, 0.7823], ["O", 0.7569, 0.0589, 0.9587], ["N", 0.6045, 0.5741, 0.6219], ["O", 0.6375, 0.3853, 0.5571], ["Si", 0.394, 0.8604, 0.846], ["N", 0.7131, 0.1311, 0.8088], ["N", 0.4658, 0.5442, 0.4856], ["O", 0.6276, 0.673, 0.5339], ["N", 0.0836, 0.8848, 0.8876], ["Si", 0.9526, 0.0653, 0.6627], ["Si", 0.5963, 0.5372, 0.9236], ["N", 0.386, 0.6584, 0.665], ["Si", 0.183, 0.0061, 0.8791], ["O", 0.8181, 0.9597, 0.859], ["N", 0.8773, 0.7536, 0.8972], ["O", 0.9435, 0.2094, 0.6832], ["Si", 0.1786, 0.9244, 0.6847], ["O", 0.9465, 0.8708, 0.4536], ["Si", 0.4511, 0.2997, 0.9271], ["N", 0.2113, 0.7138, 0.4791], ["O", 0.0287, 0.4596, 0.646], ["O", 0.3003, 0.2087, 0.6215], ["N", 0.8061, 0.5224, 0.5516], ["O", 0.7007, 0.4865, 0.957], ["O", 0.537, 0.9866, 0.9354], ["Si", 0.1667, 0.1509, 0.7925], ["N", 0.2292, 0.242, 0.7614], ["O", 0.7284, 0.7529, 0.6624], ["O", 0.8693, 0.3707, 0.441], ["N", 0.7529, 0.7459, 0.8203], ["N", 0.9005, 0.0636, 0.6133], ["N", 0.7854, 0.9955, 0.5043], ["N", 0.9751, 0.4329, 0.7172], ["Si", 0.8292, 0.8518, 0.4859], ["N", 0.1192, 0.6175, 0.877], ["N", 0.9961, 0.5471, 0.4799], ["N", 0.8701, 0.3305, 0.7939], ["O", 0.3157, 0.0215, 0.9641], ["Si", 0.3804, 0.8154, 0.659], ["N", 0.0648, 0.4891, 0.7943], ["O", 0.8808, 0.9498, 0.6872], ["O", 0.1824, 0.5012, 0.9526], ["O", 0.1745, 0.3019, 0.6824], ["Si", 0.2728, 0.8251, 0.5128], ["N", 0.1837, 0.6476, 0.736], ["Si", 0.0513, 0.4967, 0.8482], ["O", 0.3745, 0.3742, 0.4339], ["O", 0.2295, 0.966, 0.4987], ["N", 0.5775, 0.5614, 0.7977], ["Si", 0.8448, 0.5983, 0.8934], ["O", 0.4195, 0.6808, 0.7504], ["N", 0.9197, 0.8852, 0.9748], ["Si", 0.3293, 0.6146, 0.7153], ["Si", 0.6289, 0.5568, 0.5677], ["Si", 0.4115, 0.2817, 0.6446], ["Si", 0.6461, 0.0752, 0.4992], ["O", 0.6151, 0.5606, 0.708], ["Si", 0.2372, 0.8822, 0.601], ["Si", 0.4287, 0.6249, 0.7992], ["O", 0.8116, 0.5305, 0.6614], ["Si", 0.8749, 0.1306, 0.5028], ["Si", 0.9304, 0.4573, 0.7664], ["N", 0.5916, 0.142, 0.5395], ["N", 0.8792, 0.2396, 0.5411], ["Si", 0.7764, 0.1004, 0.8582], ["O", 0.5073, 0.4255, 0.9065], ["O", 0.1202, 0.1195, 0.9057], ["N", 0.0738, 0.7269, 0.9564], ["O", 0.5525, 0.0187, 0.4644], ["N", 0.4828, 0.7311, 0.8388], ["O", 0.8276, 0.3207, 0.6088], ["O", 0.7487, 0.1912, 0.4715], ["Si", 0.2067, 0.5268, 0.7725], ["O", 0.5836, 0.7172, 0.4532], ["N", 0.1828, 0.193, 0.5427], ["O", 0.1802, 0.0165, 0.5928], ["O", 0.2143, 0.8022, 0.5585], ["Si", 0.4459, 0.5578, 0.6242], ["N", 0.3898, 0.872, 0.6112], ["N", 0.896, 0.1906, 0.8714], ["N", 0.4757, 0.9898, 0.8274], ["N", 0.3737, 0.3498, 0.974], ["Si", 0.5197, 0.6879, 0.499], ["Si", 0.262, 0.3026, 0.5161], ["Si", 0.0198, 0.232, 0.9031], ["N", 0.4636, 0.2052, 0.7982], ["Si", 0.389, 0.4813, 0.5287], ["O", 0.0219, 0.1473, 0.8009], ["O", 0.2543, 0.8085, 0.8297], ["N", 0.9985, 0.7936, 0.8196], ["Si", 0.1641, 0.1026, 0.499], ["N", 0.2365, 0.0848, 0.8333], ["N", 0.5567, 0.2221, 0.9591], ["O", 0.9393, 0.5372, 0.9298]]}, "definitions": "The barrier for holes is the channel's valence edge less the insulator's, and that for electrons is the insulator's conduction edge less the channel's. By our own rule, the glass's valence edge passes over one filled level for every 20 anions, which in oxides usually puts it 0.2 to 0.7 eV under the highest, and with nitrogen can put it further. Its conduction edge passes over up to as many empty levels that are spread over fewer than ten atoms.", "notes_on_the_results": {"why_null": "Most of this design's stacks have no gap, so charge can cross their interfaces and pin the line-up. The mean barriers are left null, as are those of each stack with no gap."}, "run_times": ["r²SCAN and HSE06 on the channel's crystal in our DFT code (8 atoms): 26 s on 16 vCPUs (Intel Xeon).", "melt, quench and vibrations of the glass with PET-MAD, 6 runs (125 atoms): 1,807 to 3,124 s each on 4 vCPUs (AMD EPYC).", "r²SCAN relaxation of the glass in our DFT code, 5 runs (125 atoms): 89 to 434 s each on 16 vCPUs (AMD EPYC).", "levels of the glass in our DFT code, once with HSE06 and twice with dielectric-dependent PBE0, 5 runs (125 atoms): 281 to 481 s each on 16 vCPUs (AMD EPYC, Intel Xeon).", "r²SCAN relaxation of the glass in our DFT code, with no result: 279 s on 16 vCPUs (AMD EPYC).", "melt and quench of the insulator on the channel with PET-MAD, 10 runs (241 atoms): 1,400 to 1,699 s each on 16 vCPUs (AMD EPYC, Intel Xeon).", "r²SCAN relaxation of the stack in our DFT code, 10 runs (241 atoms): 78 to 253 s each on 16 vCPUs (AMD EPYC, Intel Xeon)."]}